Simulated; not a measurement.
{"formula": "CaCu3Mn2Ru2O12", "space_group": "C2/m", "property": "plasma frequency and Fermi velocity", "method": {"name": "r²SCAN+U (U = 3 eV on Cu and 1.7 eV on Mn)", "program": "The DFT code and BoltzTraP2 26.3.1", "known_error": "In our tests on 28 metals, its plasma frequencies missed the measured ones by 13% in the median and were mostly too high, most of all in the magnets Fe and FeSn, at 1.7 and 2.6 times the measured."}, "notes": ["BoltzTraP2 interpolated the bands from 748 irreducible k-points. The sums over the Fermi surface are at 300 K, without spin–orbit coupling. The plasma frequency is Drude's, unscreened. All electrons are taken to have one mean free path λ, which isn't calculated. Correlations that make electrons heavier are left out.", "These figures depend on the U, and this method can leave a real Mott insulator metallic.", "These are the figures of the magnetic order that is given, and can change much with that order.", "The remaining notes are on the crystal's structure and ground state.", "r²SCAN+U can choose the wrong magnetic order, or give one to a crystal that really has none."], "caution": "The crystal's structure or ground state is in some doubt; see the notes after the results.", "values": {"plasma_frequency_eV": 1.59, "rms_fermi_velocity_1e5_m_per_s": 2.61, "resistivity_times_mean_free_path_1e-16_ohm_m2": 54.9, "lowest_plasma_frequency_eV": 1.16, "highest_plasma_frequency_eV": 1.87, "resistivity_times_mean_free_path_along_best_axis_1e-16_ohm_m2": 42.3, "resistivity_times_mean_free_path_along_worst_axis_1e-16_ohm_m2": 91.1, "spin_polarisation_of_current_percent": 100}, "structure": {"cell": {"a": 10.422, "b": 7.352, "c": 7.341, "beta": 134.32}, "sites": [["Ca", "2a", 0, 0, 0], ["Cu", "2b", 0, 0.5, 0], ["Cu", "2c", 0, 0, 0.5], ["Cu", "2d", 0, 0.5, 0.5], ["Mn", "4f", 0.25, 0.25, 0.5], ["Ru", "4e", 0.25, 0.25, 0], ["O", "4i", 0.1789, 0, 0.4844], ["O", "4i", 0.1714, 0, 0.8697], ["O", "8j", 0.0059, 0.3066, 0.829], ["O", "8j", 0.1958, 0.3236, 0.6966]], "relaxed_in": "r²SCAN+U (U = 3 eV on Cu and 1.7 eV on Mn)", "starting_structure": "a calculated one from the Materials Project"}, "ground_state": {"method": "r²SCAN+U", "program": "dft", "energy_above_hull_meV_per_atom": 16, "magnetic_order": "ferrimagnetic"}, "notes_on_the_results": {"notes": ["The plasma frequency is 1.87 eV at 19° from the normal to the bc plane, 1.66 at 19° from c and 1.16 along b, with a root mean square of 1.59.", "The resistivity times λ is 42.3 × 10⁻¹⁶ Ω m² at 2° from the normal to the ab plane, 49.8 at 2° from a and 91.1 along b, with a harmonic mean of 54.9.", "The mean plasma frequency is 1.59 eV for the majority spin and 0.00 eV for the minority spin, which add in squares. In these sums the two spins have 0.14 and 0.00 states per eV and atom. With one relaxation time, the current's spin polarisation is 100%, in favour of the majority spin.", "The remaining notes are on the crystal's structure and ground state.", "The crystal comes out as a metal with its U, which suits insulators: a U favours moments, and an order of charges or orbitals that would open a gap can be missed.", "The ground state leaves out spin–orbit coupling, which is strong on Ru, and can change or remove the moments, and with them the order and any gap."]}, "run_times": {"this_property": ["r²SCAN+U single point with band energies, 6 runs (20 atoms, 500 k-points, spin-polarised): from 50 s (bands at 119 k-points) to 76 s (bands at 320 k-points) on 16 vCPUs, summing to 6.7 min.", "BoltzTraP2, band interpolation and Boltzmann transport, 3 runs (20 atoms): from 3 s (6 bands, 119 irreducible k-points) to 4 s (5 bands, 748 irreducible k-points) on 4 vCPUs (AMD EPYC), summing to 10 s.", "Together these used 1.8 vCPU-hours."]}}